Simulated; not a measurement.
{"formula": "Zr4ZnSn", "space_group": "P4/mcc", "property": "relaxed structure and formation energy", "method": {"name": "r²SCAN", "program": "dft", "known_error": "On alloys and other crystals with few anions or none in our tests, it missed measured formation enthalpies by 0.05 eV per atom and volumes by 1.5% on average. Its competing phases and elements may have used any of our builds. Put on one zero, their energies agreed within 0.13 meV per atom in nine of ten, but about one magnetic run in fifty ended in another state."}, "notes": ["A learned potential took the relaxation's first steps, and DFT finished it. No distortion of lower symmetry was looked for, except any that an order of spins or orbitals brings, so the crystal may be unstable against one.", "The values with spin–orbit coupling rest on a further run, with no atom moved. All the others leave it out.", "The hull is built from a list of measured and predicted phases of these elements, in the same method. Most of those were relaxed by a learned potential and then loosely by DFT, which in a few left the potential's cell as it was.", "In our tests the cohesive energies of 22 transition metals missed by 0.4 eV per atom on average, and a compound carries its elements' errors in proportion.", "The states at the Fermi level are averaged over about 0.1 eV.", "The formation energy is relative to ω-Zr (lower in r²SCAN than its usual form), hcp Zn and grey Sn.", "Our list of phases has no other structure of this formula, so none was compared.", "r²SCAN puts grey tin, the reference for Sn, about 0.1 eV per atom too far below white tin, the metal (against the real difference in Mehl et al., arXiv:2010.07168). So a metal's formation energy can be about 0.1 eV too high for each Sn atom, as our fit to measured intermetallics also finds, with a wide scatter. That changes its energy above the hull only where elemental Sn is a competing phase."], "structure": {"cell": {"a": 6.779, "c": 5.626}, "sites": [["Zr", "8m", 0.1428, 0.3397, 0], ["Zn", "2a", 0, 0, 0.25], ["Sn", "2c", 0.5, 0.5, 0.25]], "relaxed_in": "r²SCAN", "before_relaxation": {"source": "a calculated one from the Alexandria database", "space_group": "P4/mcc", "cell": {"a": 6.806, "c": 5.632}, "sites": [["Zr", "8m", 0.1423, 0.34, 0], ["Zn", "2a", 0, 0, 0.25], ["Sn", "2c", 0.5, 0.5, 0.25]]}}, "values": {"formation_energy_eV_per_atom": -0.326, "energy_above_hull_meV_per_atom": 68, "cohesive_energy_eV_per_atom": 4.91, "band_gap_eV": 0.0, "states_at_fermi_level_per_eV_per_atom": 0.97, "unenhanced_sommerfeld_coefficient_mJ_per_K2_per_mol_of_atoms": 2.29, "density_g_per_cm3": 7.05, "volume_Å3_per_atom": 21.55, "magnetic_order": "none", "formation_energy_with_spin_orbit_eV_per_atom": -0.327, "band_gap_with_spin_orbit_eV": 0.0, "states_at_fermi_level_with_spin_orbit_per_eV_per_atom": 0.97, "dimensions_of_bonding": 3, "is_polar": false, "nearest_neighbours_Å": {"Sn–Sn": 2.81, "Zn–Zn": 2.81, "Zr–Zn": 2.87}, "neighbours": {"Zr": "2 Zn at 2.87 Å, 11 Zr (1 at 2.91 and 10 at 3.39 to 3.75 Å) and 2 Sn at 3.00 Å", "Zn": "2 Zn at 2.81 Å and 8 Zr at 2.87 Å", "Sn": "2 Sn at 2.81 Å and 8 Zr at 3.00 Å"}, "lowest_mixture_of_other_formulas": [{"formula": "Zr5ZnSn3", "space_group": "P6_3/mcm", "share_of_atoms": 0.5, "formation_energy_eV_per_atom": -0.644, "structure_is_from": "the Materials Project"}, {"formula": "Zr", "share_of_atoms": 0.278}, {"formula": "ZrZn", "space_group": "Pm-3m", "share_of_atoms": 0.222, "formation_energy_eV_per_atom": -0.322, "structure_is_from": "the Materials Project"}], "energy_above_that_mixture_meV_per_atom": 68}, "notes_on_the_results": {"notes": ["No lower state came from starting with parallel or opposed spins."]}, "run_times": {"relaxation_and_ground_state": ["The learned potential PET-MAD, first guess at the structure, which DFT may not use (12 atoms): 11 s on 4 vCPUs (Intel Xeon).", "r²SCAN single point, 16 runs (12 atoms): from 12 s to 88 s (both of those: 128 k-points, spin-polarised, light settings) on 4 vCPUs, summing to 11 min.", "r²SCAN single point, 2 runs (24 atoms, 64 k-points, spin-polarised, light settings): 14 to 21 s each on 16 vCPUs.", "r²SCAN relaxation (12 atoms, 144 k-points, 5 steps): 7 s on 16 vCPUs (AMD EPYC).", "r²SCAN single point with band energies (12 atoms, 160 k-points, bands at 108 k-points): 12 s on 16 vCPUs (Intel Xeon).", "r²SCAN single point with density of states (12 atoms, 5×5×5 k-mesh, 10×10×10 k-mesh for the density of states): 7 s on 16 vCPUs (AMD EPYC).", "r²SCAN+SOC single point with density of states (12 atoms, 5×5×5 k-mesh, 10×10×10 k-mesh for the density of states): 55 s on 16 vCPUs (Intel Xeon).", "Together these used 76 vCPU-minutes."]}}